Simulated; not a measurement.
{"formula": "Ag3CuS2", "space_group": "P1", "property": "orbital make-up of the electronic states", "method": {"name": "r²SCAN, with Löwdin's projections of the states", "program": "our DFT code", "known_error": "In our tests on 61 crystals, our DFT code and VASP agreed within 0.05 eV on a centre and 1 point on a share nine times in ten, but another choice of orbitals often changes a share by 10 to 60% of itself, and typically moves a centre by 0.1 eV, or by 0.3 for an early metal's d and 0.7 for a metal's p."}, "notes": ["Our DFT code projects the states on free atoms' orbitals, made orthogonal by Löwdin's method, and our own script averages over energy, so counts and shares are approximate.", "A shell's centre is the mean energy of the middle 80% of its filled states, over all its element's atoms, and its marks are the means around their 10% and 90% points. Its count includes its share of the bonds, so a formally empty shell has one too.", "Energies are from the valence-band top, and states are counted down to −12 eV, or −17 for S 3p. A shell may have gaps between its marks, so its centre is a mean and needn't be a level. Weight in a distant band can pull a mark far out, and the centre too.", "The shares of the highest filled and the lowest empty state are means over any states that are degenerate with them. Those within 0.3 eV can differ, since a flatter band nearby can outweigh that state.", "The remaining notes are on the crystal's structure and ground state.", "r²SCAN puts Cu's and Ag's filled d levels too high, so such a compound's gap is typically 0.6 to 1.1 eV too narrow, and can close."], "caution": "Some of these results are doubtful; see the notes after them.", "structure": {"cell": {"a": 4.632, "b": 4.534, "c": 6.257, "alpha": 82.75, "beta": 88.94, "gamma": 74.17}, "sites": [["Ag", "1a", 0, 0, 0], ["Ag", "1a", 0.2125, 0.4953, 0.3702], ["Ag", "1a", 0.6902, 0.9573, 0.601], ["Cu", "1a", 0.5196, 0.5183, 0.9862], ["S", "1a", 0.2636, 0.753, 0.7049], ["S", "1a", 0.7805, 0.3172, 0.2732]], "relaxed_in": "r²SCAN", "starting_structure": "a calculated one from the Alexandria database"}, "values": {"filled_shells": {"Ag 4d": {"electrons_per_atom": 9.8, "centre_eV": -3.85, "lower_mark_eV": -5.2, "upper_mark_eV": -2.3}, "Cu 3d": {"electrons_per_atom": 9.7, "centre_eV": -2.21, "lower_mark_eV": -3.8, "upper_mark_eV": -1.2}, "S 3p": {"electrons_per_atom": 4.9, "centre_eV": -3.56, "lower_mark_eV": -6.0, "upper_mark_eV": -0.8}}, "shares_within_0.3_eV_of_the_valence_band_top_percent": {"S 3p": 45, "Cu 3d": 23, "Ag 4d": 21, "the rest": 10}, "shares_within_0.3_eV_of_the_conduction_band_bottom_percent": {"Cu 3d": 11, "S 3p": 9, "Ag 4d": 8, "the rest": 72}, "shares_of_the_highest_filled_state_percent": {"S 3p": 46, "Cu 3d": 23, "Ag 4d": 21, "the rest": 9}, "shares_of_the_lowest_empty_state_percent": {"Cu 3d": 15, "Ag 4d": 8, "S 3p": 2, "the rest": 75}}, "ground_state": {"method": "r²SCAN", "program": "our DFT code", "energy_above_hull_meV_per_atom": 32, "magnetic_order": "none"}, "notes_on_the_results": {"notes": ["The rest of the states lies in shells that aren't named, such as most elements' outer s, or in no orbital, as between the atoms. At the conduction-band bottom it is so large that the named shells are a poor description. Most metals' empty p shells aren't projected on, so their neighbours' counts and shares take in part of that weight.", "The remaining notes are on the crystal's structure and ground state.", "Another structure of this formula, one from the Materials Project in space group I4_1/a, lies 20 meV per atom below the crystal."]}, "run_times": {"this_property": ["Our DFT code, r²SCAN single point with density of states (6 atoms, 245 k-points, 1,521-point k-mesh for the density of states): 45 s on 16 vCPUs (AMD EPYC)."]}}